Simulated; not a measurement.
{"formula": "Cs2Ru(NO)(C2O4)Cl3", "space_group": "P-1", "property": "relaxed structure and formation energy", "method": {"name": "r²SCAN", "program": "dft", "known_error": "On oxides and halides in our tests, it missed measured formation enthalpies by 0.07 eV per atom and volumes by 1% on average. Its competing phases and elements may have used one too. Put on one zero, their energies agreed within 0.13 meV per atom in nine of ten, but about one magnetic run in fifty ended in another state."}, "notes": ["A learned potential took the relaxation's first steps, and DFT finished it. No distortion of lower symmetry was looked for, except any that an order of spins or orbitals brings, so the crystal may be unstable against one.", "The hull is built from a list of measured and predicted phases of these elements, in the same method. Most of those were relaxed by a learned potential and then loosely by DFT, which in a few left the potential's cell as it was.", "In our tests the cohesive energies of 22 transition metals missed by 0.4 eV per atom on average, and a compound carries its elements' errors in proportion.", "A label such as Cs1 counts that element's sites, in the structure's order.", "The gap in r²SCAN is typically 20 to 30% too narrow, by our tests."], "structure": {"cell": {"a": 6.938, "b": 7.376, "c": 12.84, "alpha": 87.81, "beta": 80.33, "gamma": 67.52}, "sites": [["Cs", "2i", 0.0676, 0.1687, 0.1447], ["Cs", "2i", 0.1865, 0.6464, 0.4145], ["Ru", "2i", 0.3081, 0.1943, 0.7937], ["C", "2i", 0.3812, 0.0769, 0.3599], ["C", "2i", 0.4034, 0.9217, 0.6237], ["O", "2i", 0.2141, 0.1931, 0.4073], ["O", "2i", 0.2414, 0.0427, 0.6864], ["O", "2i", 0.3941, 0.8141, 0.5569], ["O", "2i", 0.3948, 0.9447, 0.2922], ["O", "2i", 0.4356, 0.4219, 0.9233], ["N", "2i", 0.3813, 0.3263, 0.8763], ["Cl", "2i", 0.0552, 0.6805, 0.1288], ["Cl", "2i", 0.2449, 0.4538, 0.672], ["Cl", "2i", 0.3786, 0.908, 0.8979]], "relaxed_in": "r²SCAN", "before_relaxation": {"source": "a measured one from the Crystallography Open Database", "space_group": "P-1", "cell": {"a": 6.85, "b": 7.298, "c": 12.75, "alpha": 87.54, "beta": 80.05, "gamma": 67.76}, "sites": [["Cs", "2i", 0.0674, 0.1685, 0.146], ["Cs", "2i", 0.1831, 0.6514, 0.4132], ["Ru", "2i", 0.3055, 0.1942, 0.7933], ["C", "2i", 0.3814, 0.0795, 0.3588], ["C", "2i", 0.4001, 0.92, 0.6252], ["O", "2i", 0.2139, 0.1972, 0.4057], ["O", "2i", 0.2349, 0.0408, 0.6872], ["O", "2i", 0.393, 0.812, 0.5572], ["O", "2i", 0.3945, 0.944, 0.2921], ["O", "2i", 0.4314, 0.4225, 0.9271], ["N", "2i", 0.3809, 0.3287, 0.8776], ["Cl", "2i", 0.0584, 0.6771, 0.1273], ["Cl", "2i", 0.2465, 0.4542, 0.6718], ["Cl", "2i", 0.3756, 0.9096, 0.9]]}}, "values": {"formation_energy_eV_per_atom": -1.34, "energy_above_hull_meV_per_atom": 107, "cohesive_energy_eV_per_atom": 4.61, "band_gap_eV": 2.15, "gap_is_direct": true, "least_direct_gap_eV": 2.15, "density_g_per_cm3": 3.28, "volume_Å3_per_atom": 21.37, "magnetic_order": "none", "dimensions_of_bonding": 3, "is_polar": false, "nearest_neighbours_Å": {"O–N": 1.15, "C–O": 1.22, "Ru–N": 1.72, "Ru–Cl": 2.38, "Cs–O": 3.06}, "neighbours": {"Cs1": "4 O (1 at 3.13 and 3 at 3.53 to 3.85 Å) and 7 Cl at 3.48 to 3.78 Å [2 more O at 4.35 to 4.41 Å]", "Cs2": "6 O at 3.06 to 3.58 Å and 4 Cl at 3.57 to 3.90 Å [1 more O at 4.11 Å]", "Ru": "1 N at 1.72 Å, 2 O at 2.02 and 2.06 Å and 3 Cl (2 at 2.38 and 1 at 2.39 Å) [RuNO₂Cl₃ octahedron, uneven bonds, angles 80 to 96°]", "C1 and C2": "2 O at 1.22 to 1.30 Å (124 to 125° apart) and 1 C at 1.55 Å", "O1": "1 C at 1.22 Å and 3 Cs (1 at 3.15, 1 at 3.28 and 1 at 3.71 Å)", "O2 and O4": "1 C at 1.30 Å, 1 Ru at 2.02 to 2.06 Å (C–O–Ru 114 to 116°) and 2 Cs at 3.13 to 3.53 Å", "O3": "1 C at 1.22 Å and 2 Cs at 3.06 and 3.58 Å", "O5": "1 N at 1.15 Å and 1 Cs at 3.85 Å", "N": "1 O at 1.15 Å and 1 Ru at 1.72 Å (O–N–Ru 174°)", "Cl1 and Cl2": "1 Ru at 2.38 Å and 4 Cs at 3.49 to 3.90 Å", "Cl3": "1 Ru at 2.39 Å and 3 Cs (1 at 3.48, 1 at 3.61 and 1 at 3.66 Å)"}, "shortest_distances_of_other_pairs_Å": {"Cs–C": 3.68, "Cs–N": 3.87}, "lowest_mixture_of_other_formulas": [{"formula": "CO2", "space_group": "Pa-3", "share_of_atoms": 0.429, "formation_energy_eV_per_atom": -1.365, "structure_is_from": "the Materials Project"}, {"formula": "CsCl", "space_group": "Pm-3m", "share_of_atoms": 0.214, "formation_energy_eV_per_atom": -2.248, "structure_is_from": "the Materials Project"}, {"formula": "Cs3Ru2Cl9", "space_group": "P6_3/mmc", "share_of_atoms": 0.167, "formation_energy_eV_per_atom": -1.504, "structure_is_from": "the Materials Project"}, {"formula": "RuO2", "space_group": "P4_2/mnm", "share_of_atoms": 0.107, "formation_energy_eV_per_atom": -1.193, "structure_is_from": "the Materials Project"}, {"formula": "N2", "space_group": "Pa-3", "share_of_atoms": 0.071, "formation_energy_eV_per_atom": -0.016, "structure_is_from": "the Materials Project"}, {"formula": "Ru", "share_of_atoms": 0.012}], "energy_above_that_mixture_meV_per_atom": 107}, "measured": ["Measured at 223 K: a = 6.850 Å, b = 7.298 Å, c = 12.750 Å, α = 87.54°, β = 80.05° and γ = 67.76° (Inorganic Chemistry, 2004; COD 4311042). The relaxed volume is 3.0% larger. In the measured cell, the relaxed fractional coordinates put every atom within 0.06 Å of its measured place."], "notes_on_the_results": {"notes": ["The formation energy is relative to bcc Cs, hcp Ru, graphite, O₂ molecules, N₂ molecules and Cl₂ molecules.", "No other structure of this formula was found to lie lower.", "No moments survive from a start with parallel spins.", "The band gap is direct, at the zone-boundary point k = (0, 0, 0.5). The conduction bands are as low at Γ, to within 0.01 eV. Here k is in the reciprocal axes of the conventional cell."]}, "run_times": {"relaxation_and_ground_state": ["The learned potential PET-MAD, first guess at the structure, which DFT may not use (28 atoms): 17 s on 4 vCPUs (AMD EPYC).", "r²SCAN single point, 2 runs (28 atoms): 14 s (18 k-points, spin-polarised) and 19 s (80 k-points) on 16 vCPUs (AMD EPYC).", "r²SCAN relaxation (28 atoms, 18 k-points, 9 steps): 18 s on 16 vCPUs (AMD EPYC).", "r²SCAN single point with band energies, 2 runs (28 atoms, 18 k-points): 15 s (bands at 30 k-points) and 26 s (bands at 88 k-points) on 16 vCPUs (AMD EPYC).", "Together these used 26 vCPU-minutes."]}}